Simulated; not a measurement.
{"material": "amorphous Si₇₆Sr₂₄ oxide", "nominal_atomic_percent": {"O": 63.77, "Si": 27.54, "Sr": 8.7}, "how_its_cells_were_made": "The learned potential PET-MAD-S 1.6 cooled 6 melts of about 101 atoms (starting temperature 3600 to 4500 K) at 80 to 99 K/ps, with its pressure corrected to DFT's, to 45% of their starting temperature, and then to 300 K in a few ps. VASP, in r²SCAN+rVV10 without spin, then relaxed each glass's atoms and volume at 0 K. Springs kept the hot anions from pairing. So fast a quench leaves more disorder than a real glass has, and the composition may really crystallise or unmix.", "cell": "Number 4 of 6. One cell's values scatter about the glass's.", "atoms_in_the_cell": {"O": 64, "Si": 28, "Sr": 8}, "structure": {"method": "A learned potential's quench, last relaxed in r²SCAN+rVV10 by our DFT code.", "cubic_cell_side_angstrom": 11.497, "positions_angstrom": {"O": [[0.77, 7.89, 4.9], [2.93, 6.98, 9.58], [5.48, 5.06, 6.81], [0.44, 0.5, 9.5], [10.82, 6.01, 9.88], [3.03, 6.61, 5.7], [9.51, 10.59, 7.24], [5.96, 0.21, 7.79], [3.64, 0.51, 6.78], [2.38, 11.47, 11.12], [5.66, 1.3, 5.34], [5.28, 4.02, 1.28], [4.55, 9.95, 10.59], [1.69, 9.67, 9.31], [10.75, 1.41, 7.27], [3.22, 8.93, 4.46], [10.5, 9.42, 2.05], [6.41, 7.63, 8.83], [8.77, 8.34, 8.19], [6.61, 10.38, 1.82], [4.19, 1.05, 9.74], [0.09, 10.22, 11.41], [11.02, 2.61, 0.87], [1.53, 4.61, 9.59], [8.68, 1.09, 8.74], [7.56, 2.9, 4.41], [3.71, 3.2, 6.83], [2.35, 8.74, 6.9], [5.22, 10.18, 5.71], [10.19, 7.19, 3.39], [2.58, 3.22, 1.55], [4.64, 0.48, 0.83], [4.06, 4.67, 9.0], [9.36, 4.69, 0.11], [8.5, 1.22, 6.07], [6.63, 0.99, 10.21], [8.2, 5.76, 7.78], [8.78, 2.15, 11.15], [5.16, 3.48, 3.85], [1.73, 1.93, 7.73], [5.75, 2.78, 8.38], [3.88, 5.38, 2.6], [10.83, 3.37, 9.88], [8.63, 11.03, 11.01], [11.32, 8.68, 7.74], [6.27, 1.29, 2.77], [4.46, 10.89, 3.24], [8.13, 8.35, 2.24], [0.57, 4.16, 4.94], [10.38, 6.06, 5.68], [8.36, 6.87, 10.29], [9.59, 3.63, 5.74], [6.62, 5.66, 3.29], [0.98, 10.95, 7.14], [1.72, 9.0, 1.6], [9.77, 8.54, 5.64], [2.33, 2.0, 5.01], [11.35, 4.59, 7.55], [0.48, 11.48, 2.15], [10.04, 7.15, 0.75], [5.77, 8.04, 1.01], [3.24, 5.22, 11.46], [5.8, 8.67, 3.66], [9.88, 1.7, 3.79]], "Si": [[2.93, 5.43, 9.87], [9.01, 2.31, 4.95], [2.81, 1.88, 6.49], [3.65, 4.35, 1.29], [9.63, 6.18, 11.01], [5.47, 0.02, 2.13], [6.13, 2.21, 4.1], [5.16, 0.16, 6.37], [9.81, 9.01, 7.21], [4.83, 3.96, 7.74], [10.94, 4.55, 5.96], [9.99, 3.23, 11.31], [11.44, 4.71, 9.14], [5.47, 4.76, 2.76], [5.63, 1.29, 8.99], [1.22, 9.47, 7.77], [7.88, 7.0, 8.67], [8.25, 0.88, 10.28], [1.13, 10.76, 10.35], [4.03, 11.4, 10.93], [6.55, 8.72, 2.2], [10.71, 7.43, 4.89], [2.31, 7.98, 5.42], [0.59, 0.83, 7.9], [9.31, 0.67, 7.34], [0.51, 10.0, 1.55], [9.7, 8.01, 2.08], [4.65, 9.64, 4.26]], "Sr": [[3.44, 8.02, 0.32], [6.91, 9.24, 10.6], [0.75, 2.14, 3.21], [9.57, 0.38, 1.7], [4.44, 7.23, 7.69], [1.57, 2.41, 11.01], [7.58, 5.32, 5.56], [2.94, 4.48, 4.78]]}}, "density": {"method": "The volume that VASP's r²SCAN+rVV10 gave after the learned potential's quench.", "known_error": "It was 4% from the measured density (root mean square) in 45 oxide glasses and dense films.", "g_per_cm3": 2.74}, "thermal_conductivity": {"method": "Calculated by the harmonic theory of Allen and Feldman, in r²SCAN+rVV10 without spin, by our plane-wave PAW DFT code. That relaxed the cell's atoms again at its volume, to 0.003 eV/Å, and found its force constants by perturbation theory, at 500 eV and Γ. They were interpolated to 4×4×4 wavevectors, with the long-ranged forces of the Born charges. A mode's diffusivity sums its couplings to the others by the heat flux, and we gave that sum's delta function a Gaussian's standard deviation of 1.4 meV, which is four spacings of the lower half of the modes. The modes have Bose–Einstein statistics, and the structure is frozen at every temperature. Anharmonicity, the long free paths of sound waves, any electrons' heat and a film's interfaces are left out.", "known_error": "It usually reads low, and it failed its check on films. For about 55 bulk oxide glasses at room temperature, it gave a median 0.8 of the measured value, and 0.65 to 1.1 for eight in ten. About a quarter of those were measured as diffusivities, which we multiplied by our own heat capacities. For 19 oxide and nitride films the median was 0.8 too, but that range was 0.5 to 1.6, and it predicted the changes between one laboratory's films no better than assuming none. In–Zn and In–Ga–Zn oxides read 0.45 to 0.75, and no oxide of Hf or Zr could be checked. Other temperatures are nearly unchecked, and the cold values can be much lower still, as Si₃N₄'s was at 100 K.", "at_300_k_w_per_m_k": 0.742, "along_x_y_and_z_at_300_k_w_per_m_k": [0.752, 0.666, 0.808], "by_temperature_w_per_m_k": {"100 K": 0.41, "150 K": 0.541, "200 K": 0.63, "250 K": 0.694, "300 K": 0.742, "400 K": 0.809, "500 K": 0.851, "600 K": 0.879}}, "dielectric_response": {"method": "Perturbation theory in r²SCAN+rVV10 by our DFT code, on a shifted 2×2×2 mesh, with the ions' part from the harmonic modes at Γ. One soft mode can dominate that part in a cell.", "known_error": "These weren't themselves checked against measurements. In 356 oxide cells both constants were a median 2% above those of a method in VASP, whose static constant erred by about 25% against measured oxides. That one was 1.6 to 1.8 times too high for five of nine films with much La or Zr, and only 0.4 to 0.6 of the four highest measured constants, those of Nb₂O₅, SrTa₂O₆, LaLuO₃ and a bismuth borate.", "electronic_dielectric_constant": 2.33, "static_dielectric_constant": 5.87, "mean_born_charges_e": {"O": -1.67, "Si": 3.14, "Sr": 2.38}}, "run_times": ["r²SCAN+rVV10 relaxation, perturbation theory with a field and Allen–Feldman sums in our DFT code (100 atoms): 458 s on 16 vCPUs (AMD EPYC)."]}